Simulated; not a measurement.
{"formula": "Al2CrS4", "space_group": "Imma", "property": "Bader charges", "method": {"name": "r²SCAN, with Bader's analysis of the density", "program": "our DFT code", "known_error": "In our tests on over 100 crystals, our DFT code's and VASP's mean charges of an element differed by 0.01 e in the median, and by about 0.3 e at most, in perchlorates, where our DFT code's match a calculation with all the electrons."}, "notes": ["Sites are numbered by element in the order of the structure's list, and are given only where an element's atoms differ by 0.05 e or more.", "A Bader charge is not an oxidation state: in a salt it's usually smaller, and in an alloy it also counts how the atoms share the space.", "Our own script averages the atoms' charges, and gives any maximum of the density on a bond between two like atoms of a non-metal or metalloid to those atoms.", "Electrons between the atoms, as in an electride, count as an atom's unless the density has a maximum there.", "The remaining notes are on the crystal's structure and ground state.", "r²SCAN can give a metal moments that are too large, or that the real one lacks, and can choose the wrong order."], "caution": "The crystal's structure or ground state is in some doubt; see the notes after the results.", "structure": {"cell": {"a": 6.918, "b": 7.109, "c": 10.378}, "sites": [["Al", "4a", 0, 0, 0], ["Al", "4e", 0, 0.25, 0.6388], ["Cr", "4c", 0.25, 0.25, 0.25], ["S", "8h", 0, 0.0123, 0.2343], ["S", "8i", 0.2394, 0.25, -0.0021]], "relaxed_in": "r²SCAN", "starting_structure": "a calculated one from the Materials Project"}, "values": {"mean_charges_e": {"Al": 2.34, "Cr": 1.26, "S": -1.49}, "charges_of_unlike_sites_e": {"S1": -1.42, "S2": -1.55}, "mean_basin_volumes_Å3": {"Al": 5.2, "Cr": 10.7, "S": 26.6}}, "ground_state": {"method": "r²SCAN", "program": "our DFT code", "energy_above_hull_meV_per_atom": 33, "magnetic_order": "antiferromagnetic"}, "notes_on_the_results": {"notes": ["The remaining notes are on the crystal's structure and ground state.", "Learned potentials relaxed some other structures of this formula and put them higher, and DFT didn't calculate them, so one may still be lower.", "The ground state's bands, in r²SCAN, touch or overlap only slightly, and that functional can close a real gap."]}, "run_times": {"this_property": ["Our DFT code, r²SCAN single point with Bader charges (14 atoms, 144 k-points, spin-polarised): 21 s on 16 vCPUs (AMD EPYC)."]}}